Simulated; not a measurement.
{"formula": "BiCu2GaSe4", "space_group": "I-42m", "property": "spin–orbit splittings at the band edges", "method": {"name": "r²SCAN with spin–orbit coupling", "program": "dft", "known_error": "In our tests on 11 semiconductors with no atom heavier than tellurium, r²SCAN's split-off energies were typically 5% under the measured ones (in Carrier and Wei, arXiv:cond-mat/0403409), while its gaps are usually too narrow, and its spin splittings have had only one test against measurement (Sakano et al., arXiv:1205.3005)."}, "notes": ["The bands, and so the gap, were made self-consistent with spin–orbit coupling, with no atom moved.", "Coordinates of k are in the reciprocal axes of the conventional cell.", "The remaining notes are on the crystal's structure and ground state.", "The ground state's two gaps alone don't show whether spin–orbit coupling has inverted the bands.", "r²SCAN+rVV10 puts Cu's and Ag's filled d levels too high, so such a compound's gap is typically 0.6 to 1.1 eV too narrow, and can close.", "With spin–orbit coupling a gap in r²SCAN+rVV10 is usually too narrow, unless the bands are inverted, so it needn't be nearer the real one than the gap without."], "caution": "Some of these results are doubtful; see the notes after them.", "values": {"r²SCAN_gap_without_the_coupling_eV": 0.45, "r²SCAN_gap_with_the_coupling_eV": 0.18, "valence_top_at": "near k = (0.5, 0, 0.42)", "conduction_bottom_at": "near k = (0.06, 0.06, 1)", "valence_spin_splitting_meV": 13, "valence_spin_splitting_coefficient_α_eV_Å": 0.19, "conduction_spin_splitting_meV": 340, "conduction_spin_splitting_coefficient_α_eV_Å": 1.9}, "structure": {"cell": {"a": 5.908, "c": 11.109}, "sites": [["Bi", "2a", 0, 0, 0], ["Cu", "4d", 0, 0.5, 0.25], ["Ga", "2b", 0, 0, 0.5], ["Se", "8i", 0.2191, 0.2191, 0.3574]], "relaxed_in": "r²SCAN+rVV10", "starting_structure": "a calculated one from the Alexandria database"}, "ground_state": {"method": "r²SCAN+rVV10", "program": "dft", "energy_above_hull_meV_per_atom": 89, "magnetic_order": "none"}, "notes_on_the_results": {"notes": ["In so narrow a gap the coupling may have inverted the bands, which this calculation doesn't check.", "r²SCAN's gap with the coupling, 0.18 eV, is well under HSE06's with spin–orbit coupling, 0.44, which can make the spin splittings many times too large.", "Without the coupling, neither edge is a threefold level that lies clear of the other bands, so no split-off energy is given.", "Spins at the valence edge: the band's two branches lie 13 meV apart. The edge lies 0.047 Å⁻¹ from the zone-boundary point k = (0.5, 0, 0.5), where time reversal makes them meet, and 3.0 meV higher than the band there. Near that point they part by 2αk, with a linear coefficient α of 0.19 eV Å roughly along [2 0 −1] and 0.09 across it. The spins mix Rashba's pattern with a radial one. Their component along any one axis makes up at most 74% of their squared length, with each direction of k weighted by its splitting squared. The points that are equivalent to it, or nearly, have other axes, and over them all the share is 33%. Rashba's pattern makes up 67% of the spins' squared length, with the same weights.", "Spins at the conduction edge: the band's two branches lie 342 meV apart. The edge lies 0.094 Å⁻¹ from the zone-boundary point k = (0, 0, 1), where time reversal makes them meet, and 87 meV lower than the band there. Near that point they part by 2αk, with a linear coefficient α of 1.85 eV Å across [0 0 1] and next to nothing along it. The spins turn the opposite way to k as k goes round the point, in Dresselhaus's pattern. Their component along any one axis makes up at most 50% of their squared length, with each direction of k weighted by its splitting squared. Rashba's pattern makes up 0% of the spins' squared length, with the same weights."]}, "run_times": {"this_property": ["r²SCAN single point, 2 runs (8 atoms): 7 s (75 k-points) and 13 s (200 k-points) on 4 vCPUs (AMD EPYC).", "r²SCAN single point with band energies, 2 runs (8 atoms, 147 k-points): 14 s (bands at 18 k-points) and 26 s (bands at 70 k-points) on 4 vCPUs (AMD EPYC).", "r²SCAN+SOC single point with band energies (8 atoms, 75 k-points, with a search for the band edges over many further k-points): 34 s on 16 vCPUs (AMD EPYC).", "Together these used 13 vCPU-minutes."]}}